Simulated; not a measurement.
{"fragment": "Ru(CH3)", "formula": "RuCH3", "face": "Ru(0001)", "about": "Part of a network of reactions for the thermal atomic layer deposition of Ru on itself. The slab was cut from the crystal at rev-vdW-DF2's lattice (a = 2.711, c = 4.276 Å), and is 6.4 Å thick, with its lowest 50% of atoms held. In rev-vdW-DF2's tests of this slab with Cl, CO and an adatom, a finer k-mesh than the energies' moved an energy of adsorption by up to 0.01 eV (0.5%), a wider cell (where the site was the same) by 0.01 eV (0.6%), and more held layers by 0.07 eV (3.3%), where the percentages are of those energies' mean size.", "method": "Plane-wave PAW DFT. rev-vdW-DF2 made the structures and vibrations, from starts that learned potentials proposed, and r²SCAN+rVV10, optB88-vdW and RPBE are single points on those structures. optB88-vdW is close kin to rev-vdW-DF2, so their agreement shows little, and RPBE has no dispersion, so it binds large fragments too weakly. A star marks what is adsorbed. Each fragment is alone in its cell on a clean face, where a film that grows is crowded and rough. Energies are electronic, with no zero-point energy unless they say so. The slab is Ru64, with its lowest 32 atoms held, in a cell of 1.02 nm² by 22.5 Å, with a dipole correction. Its k-mesh is 2×2 shifted for structures and 3×3 shifted for energies, which are extrapolated from a Gaussian smearing of 0.2 eV. Each energy had a search for lower electronic states. rev-vdW-DF2's also tested for a magnet, and the other methods have spin only where it found one. Free molecules and solids were relaxed in rev-vdW-DF2 too, in cells and meshes of their own, and each method has one cutoff for them and the slab. Atoms count as bonded within 1.22 times the sum of their covalent radii plus 0.1 Å, and hollows of different stacking aren't told apart. Wavenumbers are with the slab held still, so by the reduced mass the stretch of a bond to one of its atoms is too low, by up to about half where that atom is much the lighter.", "search": "The learned potential PET-MAD relaxed 40 starts, which were made by docking it at random sites. It then tried 16 changes to the lowest. Another learned potential relaxed 96 more starts. DFT relaxed 2 of the proposed structures.", "known_errors": ["Against 9 binding energies of H, O and small molecules on Ru, Rh and Ir, derived from measurements, the mean absolute error was 0.33 eV (29% of the mean size) in rev-vdW-DF2, 0.49 (43%) in r²SCAN+rVV10, 0.33 (29%) in optB88-vdW and 0.29 (25%) in RPBE. In rev-vdW-DF2, all of them were too strong. RPBE's error is mostly that of NH₃ and two alkanes, which it binds too weakly or not at all. In rev-vdW-DF2, 7 differences between them of over 0.2 eV (0.61 on average) were 25% off, and 100% had the right sign. So rev-vdW-DF2 missed our pass mark (0.2 eV and 25%, with differences under 50% off and 85% right in sign). Trends between faces are barely tested. No measured case had a halogen, a precursor or a large ligand, or was on Mo or a compound.", "In all 26 whole reactions that were checked against tabulated enthalpies (of metal halides, carbonyls and RuO₄), all four methods put the way from the gaseous precursor to the film too far uphill, by a mean 1.6 to 1.9 eV a molecule (47% to 57% of the mean size). Their spread doesn't show this error, and how it's shared among the steps is unknown.", "A random 75 early fragments were searched again, about three times as hard and from another seed. In rev-vdW-DF2 that found a state over 0.1 eV lower (3% of a mean formation energy) in 6 of them, by at most 0.8 eV. The larger ones among them had had about 50 to 65 starts on PET-MAD, where later ones have 112."], "first_starts_that_became_something_else_on_PET-MAD": {"Ru* + CH3*": 2, "RuH3C*": 1}, "formation_energy_eV": {"reaction": "Ru(solid) + CH4(g) → Ru(CH3)* + 0.5 H2(g)", "rev-vdW-DF2": 1.41, "r²SCAN+rVV10": 1.38, "optB88-vdW": 1.32, "RPBE": 1.55, "range": "0.23 eV, 16% of their mean size (0.09 eV without RPBE)", "signs": "agree"}, "in_rev-vdW-DF2": {"bonded": "Ru to 3 Ru", "bonds_to_the_slab_Å": {"Ru1–Ru(s)": [2.39, 2.39, 2.39]}, "own_bonds_Å": {"Ru1–C2": 2.05, "C2–H3": 1.1, "C2–H4": 1.1, "C2–H5": 1.1}, "bader_charge_e": -0.02, "bader_charges_e": {"Ru1": 0.2, "C2": -0.29, "H3": 0.03, "H4": 0.03, "H5": 0.03}, "work_function_eV": {"clean": 5.3, "with_it": 5.04}, "d_band_centre_of_the_bonded_atoms_when_clean_eV": -1.46, "largest_move_of_a_slab_atom_Å": 0.14, "wavenumbers_cm-1": "28 59 72 153 161 192 515 518 521 1088 1349 1350 2905 3003 3005", "structure_Å": "Ru1 0.00 0.00 1.74; C2 0.04 -0.02 3.79; H3 0.94 0.51 4.13; H4 -0.87 0.48 4.15; H5 0.06 -1.07 4.13; Ru(s) -1.47 -0.85 0.05; Ru(s) 1.46 -0.84 0.05; Ru(s) 0.00 1.70 0.05"}, "run_times": ["a search for a fragment's poses with the learned potential PET-MAD (69 atoms): 164 s on 16 vCPUs (AMD EPYC).", "relaxations with a learned potential, and not DFT (69 atoms): 11 s on one shared H100.", "rev-vdW-DF2 relaxation of a slab, 3 runs (64 to 69 atoms): 29 to 427 s each on 16 vCPUs (AMD EPYC, Intel Xeon).", "rev-vdW-DF2 single point on a slab, with a search for lower electronic states, 3 runs (64 to 69 atoms): 16 to 310 s each on 16 vCPUs (AMD EPYC).", "r²SCAN+rVV10 single point on a slab, with a search for lower electronic states, 2 runs (64 to 69 atoms): 129 to 130 s each on 16 vCPUs (AMD EPYC).", "optB88-vdW single point on a slab, with a search for lower electronic states, 2 runs (64 to 69 atoms): 32 to 52 s each on 16 vCPUs (AMD EPYC).", "RPBE single point on a slab, with a search for lower electronic states, 2 runs (64 to 69 atoms): 24 to 33 s each on 16 vCPUs (AMD EPYC).", "rev-vdW-DF2 force constants of an adsorbate by finite differences in the DFT code (69 atoms): 1,204 s on 16 vCPUs (Intel Xeon)."]}